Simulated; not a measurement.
{"formula": "V5Ru4Rh", "space_group": "P4/mmm", "property": "magnetic ordering temperature, exchange couplings and magnons", "method": {"name": "r²SCAN linear response, with a classical Monte Carlo", "program": "The DFT code and UppASD 6.0.2"}, "notes": ["The spins are turned slightly, with all the electrons free to relax, and the energy is mapped on E = −Σ J e·e over pairs of unit vectors, so a positive J favours parallel spins.", "The Curie–Weiss temperature is much rougher than an ordering temperature, and can have the wrong sign where couplings compete.", "A coupling's neighbours are the number of such pairs that an atom of its first site has, on average.", "An element's sites are numbered as they come in the structure.", "The remaining notes are on the crystal's structure and ground state.", "r²SCAN can give a metal moments that are too large, or that the real one lacks, and can choose the wrong order."], "caution": "Some of these results are doubtful; see the notes after them.", "values": {"curie_temperature_K": 535, "mean_field_temperature_K": 638, "curie_weiss_temperature_K": 637, "model_keeps_the_order": true, "magnon_bandwidth_meV": 696, "spin_wave_stiffness_meV_Å2": 1340, "exchange_stiffness_pJ_per_m": 20, "mean_spins_with_what_they_induce_μB": {"V1": 0.87, "V2": 0.77, "V3": 1.38}, "chief_couplings": [{"pair": "V2–V3", "distance_Å": 2.98, "neighbours": 1, "J_meV": 14.6}, {"pair": "V1–V2", "distance_Å": 2.98, "neighbours": 2, "J_meV": 19.4}, {"pair": "V1–V2", "distance_Å": 5.19, "neighbours": 8, "J_meV": 5.7}, {"pair": "V1–V1", "distance_Å": 3.01, "neighbours": 4, "J_meV": 16.6}, {"pair": "V2–V2", "distance_Å": 3.01, "neighbours": 4, "J_meV": 14.3}, {"pair": "V3–V3", "distance_Å": 3.01, "neighbours": 4, "J_meV": 24.4}, {"pair": "V3–V3", "distance_Å": 3.08, "neighbours": 1, "J_meV": 24.2}, {"pair": "V3–V3", "distance_Å": 5.25, "neighbours": 4, "J_meV": 7.5}]}, "structure": {"cell": {"a": 3.006, "c": 14.991}, "sites": [["V", "1a", 0, 0, 0], ["V", "2g", 0, 0, 0.1986], ["V", "2g", 0, 0, 0.3971], ["Ru", "2h", 0.5, 0.5, 0.1001], ["Ru", "2h", 0.5, 0.5, 0.2987], ["Rh", "1d", 0.5, 0.5, 0.5]], "relaxed_in": "r²SCAN", "starting_structure": "a calculated one from the Alexandria database"}, "ground_state": {"method": "r²SCAN", "program": "dft", "energy_above_hull_meV_per_atom": 45, "magnetic_order": "ferromagnetic"}, "notes_on_the_results": {"notes": ["In this calculation it is a metal. The moments on Ru1 (0.16 μB), Ru2 (0.16 μB) and Rh (0.46 μB) count as induced, and not as spins. Induced moments are by Hirshfeld's partitioning.", "All of one atom's couplings add up to: V1 +156, V2 +126, V3 +187 meV. The model fades them out between 12 and 24 Å, and each sum is of the faded ones, though the chief couplings are given whole. Couplings that aren't listed change these sums markedly.", "In the model this order is stable against every small turn, so no spiral, canting or other order lies lower.", "Pairs with the small moments of V1 and V2 carry 70% of the couplings. Such moments change their size as they turn, which the model leaves out, so the temperatures are rough. Couplings that oppose this order cancel 31% of those that favour it. The Monte Carlo's figure is sensitive to errors in that share.", "The magnons are from linear spin-wave theory without anisotropy. The higher magnons would be broadened by the electrons' spin flips.", "The response is on a k-mesh of 648 points, with a smearing of 0.1 eV.", "A metal's distant couplings converge slowly. In our test on 142 metals of up to 16 atoms, by the force theorem, a k-mesh 1.5 times as fine, with the couplings faded out by 36 Å, changed the mean-field temperature by a median 1%. It changed those stiffnesses and magnon speeds that we would give as values by a median 3%, and one in ten by over 14%, and it reversed the order's stability against small turns in 9 of the metals."]}, "run_times": {"this_property": ["r²SCAN single point (10 atoms, 100 k-points, spin-polarised, light settings): 17 s on 4 vCPUs (Intel Xeon).", "r²SCAN single point with exchange couplings (10 atoms, 648 k-points, spin-polarised): 18 min on 8 vCPUs (Intel Xeon).", "UppASD, classical Heisenberg Monte Carlo temperature scan with the model's ground state and spin waves (5 spins and 5,257 couplings per cell, supercells of some thousands of spins): 13 min on 4 vCPUs (AMD EPYC).", "Together these used 3.3 vCPU-hours."]}}